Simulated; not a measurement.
{"series": "Te on N in GaN", "what_changes": "the dopant's concentration, and with it the shape of its ordered array", "about": "These values are gathered from the members' own records, and the series may have further members that aren't given here. A pair of members is compared in the methods that have both. The methods disagree on it if two put it in opposite orders, each by more than any stated margin, and it's otherwise too close to tell if one is within that margin. Signs are counted likewise. A percentage is null where the mean size is within the margin. Agreement between methods doesn't show that they're right.", "quantities": [{"quantity": "free electrons for each dopant, with holes negative", "methods_and_checks": ["Plane-wave PAW calculations in VASP 6.6.1 (our patched build) of ordered supercells with the undoped lattice, on r²SCAN's structures (with rVV10 in a layered host), with no spin–orbit coupling. Our own script unfolds their bands onto the host's."], "members": [{"member": "1.39% of the N sites (6.1×10²⁰ cm⁻³)", "r²SCAN": 1.0, "TASK": 1.0, "LAK": 1.0}, {"member": "2.08% of the N sites (9.2×10²⁰ cm⁻³)", "HSE06": 1.0, "r²SCAN": 1.0, "TASK": 1.0, "LAK": 1.0}, {"member": "2.78% of the N sites (1.2×10²¹ cm⁻³)", "note": "In HSE06, r²SCAN, TASK and LAK a band edge isn't well defined.", "HSE06": 1.0, "r²SCAN": 1.0, "TASK": 1.0, "LAK": 1.0}, {"member": "6.25% of the N sites (2.7×10²¹ cm⁻³)", "note": "The dopant's neighbours lie only 2.54 Å from the next dopant's, so this structure and its levels may be peculiar to this array. In HSE06, r²SCAN, TASK and LAK its carriers are neither clearly free nor clearly bound. In HSE06, r²SCAN, TASK and LAK a band edge isn't well defined."}], "agreement": {"margin": 0.15, "all methods": {"on_each_member's_sign": {"agree": 3, "disagree": 0}, "on_each_pair's_order": {"agree": 0, "disagree": 0, "too_close_to_tell": 3}}, "TASK against r²SCAN": {"on_each_member's_sign": {"agree": 3, "disagree": 0}, "on_each_pair's_order": {"agree": 0, "disagree": 0, "too_close_to_tell": 3}, "mean_difference": 0.0, "mean_absolute_difference_as_percent_of_the_mean_size": 0.0, "mean_absolute_difference_in_changes_between_members_as_percent_of_their_mean_size": null}, "LAK against r²SCAN": {"on_each_member's_sign": {"agree": 3, "disagree": 0}, "on_each_pair's_order": {"agree": 0, "disagree": 0, "too_close_to_tell": 3}, "mean_difference": 0.0, "mean_absolute_difference_as_percent_of_the_mean_size": 0.0, "mean_absolute_difference_in_changes_between_members_as_percent_of_their_mean_size": null}, "HSE06 against r²SCAN": {"on_each_member's_sign": {"agree": 2, "disagree": 0}, "on_each_pair's_order": {"agree": 0, "disagree": 0, "too_close_to_tell": 1}, "mean_difference": 0.0, "mean_absolute_difference_as_percent_of_the_mean_size": 0.0, "mean_absolute_difference_in_changes_between_members_as_percent_of_their_mean_size": null}}}, {"quantity": "the change in the gap between the host's band edges, at the undoped lattice, in eV", "methods_and_checks": ["Plane-wave PAW calculations in VASP 6.6.1 (our patched build) of ordered supercells with the undoped lattice, on r²SCAN's structures (with rVV10 in a layered host), with no spin–orbit coupling. Our own script unfolds their bands onto the host's. None of these functionals has the carriers' dynamical screening, which narrows a real doped crystal's gap, and only the hybrid has part of their exchange. The gap's narrowing by carriers missed our check: for Si in β-Ga₂O₃ and Zn in GaAs, HSE06 gave only about 12% of that inferred from measurements, and the meta-GGAs about 5%. For 11 isovalent dopants in tetrahedral hosts and In₂O₃, HSE06's change of gap, with the lattice free, always had the measured sign, and a median error of 0.02 eV, or 18% (15 to 34% in the meta-GGAs). It missed our check on the differences between one host's dopants. The array's shape matters. For 147 dopants in two shapes of cell, scaled to one concentration, r²SCAN's change of gap differed by a median of 0.012 eV (28% of it), and for one in ten by over 0.04 eV, or more than its own size. The edges are the host's own, at Γ and at Γ, and each is the mean of any states that the dopant splits, at one k-point of the cell. Its own states, a split-off one or another valley may lie further into the gap."], "members": [{"member": "1.39% of the N sites (6.1×10²⁰ cm⁻³)", "r²SCAN": -0.053, "TASK": -0.077, "LAK": -0.059}, {"member": "2.08% of the N sites (9.2×10²⁰ cm⁻³)", "HSE06": -0.24, "r²SCAN": -0.115, "TASK": -0.15, "LAK": -0.129}, {"member": "2.78% of the N sites (1.2×10²¹ cm⁻³)", "note": "In HSE06, r²SCAN, TASK and LAK a band edge isn't well defined."}, {"member": "6.25% of the N sites (2.7×10²¹ cm⁻³)", "note": "The dopant's neighbours lie only 2.54 Å from the next dopant's, so this structure and its levels may be peculiar to this array. In HSE06, r²SCAN, TASK and LAK its carriers are neither clearly free nor clearly bound. In HSE06, r²SCAN, TASK and LAK a band edge isn't well defined."}], "agreement": {"margin": 0.01, "all methods": {"on_each_member's_sign": {"agree": 2, "disagree": 0}, "on_each_pair's_order": {"agree": 1, "disagree": 0}}, "TASK against r²SCAN": {"on_each_member's_sign": {"agree": 2, "disagree": 0}, "on_each_pair's_order": {"agree": 1, "disagree": 0}, "mean_difference": -0.0295, "mean_absolute_difference_as_percent_of_the_mean_size": 35.1, "mean_absolute_difference_in_changes_between_members_as_percent_of_their_mean_size": 17.7}, "LAK against r²SCAN": {"on_each_member's_sign": {"agree": 2, "disagree": 0}, "on_each_pair's_order": {"agree": 1, "disagree": 0}, "mean_difference": -0.01, "mean_absolute_difference_as_percent_of_the_mean_size": 11.9, "mean_absolute_difference_in_changes_between_members_as_percent_of_their_mean_size": 12.9}}}, {"quantity": "the change in the gap once the lattice is free, in eV", "methods_and_checks": ["Plane-wave PAW calculations in VASP 6.6.1 (our patched build) of ordered supercells with the undoped lattice, on r²SCAN's structures (with rVV10 in a layered host), with no spin–orbit coupling. Our own script unfolds their bands onto the host's. None of these functionals has the carriers' dynamical screening, which narrows a real doped crystal's gap, and only the hybrid has part of their exchange. The gap's narrowing by carriers missed our check: for Si in β-Ga₂O₃ and Zn in GaAs, HSE06 gave only about 12% of that inferred from measurements, and the meta-GGAs about 5%. For 11 isovalent dopants in tetrahedral hosts and In₂O₃, HSE06's change of gap, with the lattice free, always had the measured sign, and a median error of 0.02 eV, or 18% (15 to 34% in the meta-GGAs). It missed our check on the differences between one host's dopants. The array's shape matters. For 147 dopants in two shapes of cell, scaled to one concentration, r²SCAN's change of gap differed by a median of 0.012 eV (28% of it), and for one in ten by over 0.04 eV, or more than its own size. The edges are the host's own, at Γ and at Γ, and each is the mean of any states that the dopant splits, at one k-point of the cell. Its own states, a split-off one or another valley may lie further into the gap. To that is added the undoped host's change of gap, in r²SCAN, under the strain that would free the doped cell."], "members": [{"member": "1.39% of the N sites (6.1×10²⁰ cm⁻³)", "r²SCAN": -0.175, "TASK": -0.199, "LAK": -0.181}, {"member": "2.08% of the N sites (9.2×10²⁰ cm⁻³)", "HSE06": -0.42, "r²SCAN": -0.296, "TASK": -0.331, "LAK": -0.309}, {"member": "2.78% of the N sites (1.2×10²¹ cm⁻³)", "note": "In HSE06, r²SCAN, TASK and LAK a band edge isn't well defined."}, {"member": "6.25% of the N sites (2.7×10²¹ cm⁻³)", "note": "The dopant's neighbours lie only 2.54 Å from the next dopant's, so this structure and its levels may be peculiar to this array. In HSE06, r²SCAN, TASK and LAK its carriers are neither clearly free nor clearly bound. In HSE06, r²SCAN, TASK and LAK a band edge isn't well defined."}], "agreement": {"margin": 0.01, "all methods": {"on_each_member's_sign": {"agree": 2, "disagree": 0}, "on_each_pair's_order": {"agree": 1, "disagree": 0}}, "TASK against r²SCAN": {"on_each_member's_sign": {"agree": 2, "disagree": 0}, "on_each_pair's_order": {"agree": 1, "disagree": 0}, "mean_difference": -0.0295, "mean_absolute_difference_as_percent_of_the_mean_size": 12.5, "mean_absolute_difference_in_changes_between_members_as_percent_of_their_mean_size": 9.1}, "LAK against r²SCAN": {"on_each_member's_sign": {"agree": 2, "disagree": 0}, "on_each_pair's_order": {"agree": 1, "disagree": 0}, "mean_difference": -0.0095, "mean_absolute_difference_as_percent_of_the_mean_size": 4.0, "mean_absolute_difference_in_changes_between_members_as_percent_of_their_mean_size": 5.8}}}, {"quantity": "the Fermi level's depth into the conduction band, in eV", "methods_and_checks": ["Plane-wave PAW calculations in VASP 6.6.1 (our patched build) of ordered supercells with the undoped lattice, on r²SCAN's structures (with rVV10 in a layered host), with no spin–orbit coupling. Our own script unfolds their bands onto the host's. The rise of the absorption edge, or of the Fermi level over the valence edge, missed our check: for 10 donors in oxides and GaN, HSE06's was always above the measured one, by a median of 0.24 eV, or 82%, and the meta-GGAs' by 0.23 to 0.29 eV. It had the right order in 39 of the 41 pairs of one lab's samples that differ by over 0.05 eV. Between two shapes of cell, for 120 donors and acceptors in r²SCAN, the dopant's effect on the Fermi level differed by a median of 0.006 eV (2% of its depth), and for one in ten by over 0.04 eV (9%). Its effect on the mass differed by under 4% of the mass for nine in ten."], "members": [{"member": "1.39% of the N sites (6.1×10²⁰ cm⁻³)", "r²SCAN": 0.954, "TASK": 0.93, "LAK": 0.914}, {"member": "2.08% of the N sites (9.2×10²⁰ cm⁻³)", "HSE06": 1.141, "r²SCAN": 1.135, "TASK": 1.115, "LAK": 1.095}, {"member": "2.78% of the N sites (1.2×10²¹ cm⁻³)", "note": "In HSE06, r²SCAN, TASK and LAK a band edge isn't well defined.", "HSE06": 1.303, "r²SCAN": 1.285, "TASK": 1.265, "LAK": 1.242}], "agreement": {"margin": 0.03, "all methods": {"on_each_member's_sign": {"agree": 3, "disagree": 0}, "on_each_pair's_order": {"agree": 3, "disagree": 0}}, "TASK against r²SCAN": {"on_each_member's_sign": {"agree": 3, "disagree": 0}, "on_each_pair's_order": {"agree": 3, "disagree": 0}, "mean_difference": -0.0213, "mean_absolute_difference_as_percent_of_the_mean_size": 1.9, "mean_absolute_difference_in_changes_between_members_as_percent_of_their_mean_size": 1.2}, "LAK against r²SCAN": {"on_each_member's_sign": {"agree": 3, "disagree": 0}, "on_each_pair's_order": {"agree": 3, "disagree": 0}, "mean_difference": -0.041, "mean_absolute_difference_as_percent_of_the_mean_size": 3.6, "mean_absolute_difference_in_changes_between_members_as_percent_of_their_mean_size": 0.9}, "HSE06 against r²SCAN": {"on_each_member's_sign": {"agree": 2, "disagree": 0}, "on_each_pair's_order": {"agree": 1, "disagree": 0}, "mean_difference": 0.012, "mean_absolute_difference_as_percent_of_the_mean_size": 1.0, "mean_absolute_difference_in_changes_between_members_as_percent_of_their_mean_size": 8.0}}}, {"quantity": "the electrons' optical mass, in free electron masses", "methods_and_checks": ["Plane-wave PAW calculations in VASP 6.6.1 (our patched build) of ordered supercells with the undoped lattice, on r²SCAN's structures (with rVV10 in a layered host), with no spin–orbit coupling. Our own script unfolds their bands onto the host's. The masses missed our check against measured plasma energies: for 10 pairs of host and dopant, HSE06's median error was 32%, and the meta-GGAs' 19 to 34%. In HSE06, Mo in In₂O₃ got no mass, and counts as a miss. P in Ge was within 1%, Sn in In₂O₃ about 10% too light, C in GaAs 45% too heavy, and Nb in SrTiO₃ 65% too light. Two labs' masses for Al in ZnO themselves differ by a factor of 1.8. Between two shapes of cell, for 120 donors and acceptors in r²SCAN, the dopant's effect on the Fermi level differed by a median of 0.006 eV (2% of its depth), and for one in ten by over 0.04 eV (9%). Its effect on the mass differed by under 4% of the mass for nine in ten."], "members": [{"member": "1.39% of the N sites (6.1×10²⁰ cm⁻³)", "r²SCAN": 0.375, "TASK": 0.367, "LAK": 0.378}, {"member": "2.08% of the N sites (9.2×10²⁰ cm⁻³)", "HSE06": 0.41, "r²SCAN": 0.431, "TASK": 0.418, "LAK": 0.431}, {"member": "2.78% of the N sites (1.2×10²¹ cm⁻³)", "note": "In HSE06, r²SCAN, TASK and LAK a band edge isn't well defined.", "HSE06": 0.449, "r²SCAN": 0.477, "TASK": 0.461, "LAK": 0.475}], "agreement": {"margin": 0.04, "all methods": {"on_each_member's_sign": {"agree": 3, "disagree": 0}, "on_each_pair's_order": {"agree": 2, "disagree": 0, "too_close_to_tell": 1}}, "TASK against r²SCAN": {"on_each_member's_sign": {"agree": 3, "disagree": 0}, "on_each_pair's_order": {"agree": 3, "disagree": 0}, "mean_difference": -0.0123, "mean_absolute_difference_as_percent_of_the_mean_size": 2.9, "mean_absolute_difference_in_changes_between_members_as_percent_of_their_mean_size": 7.8}, "LAK against r²SCAN": {"on_each_member's_sign": {"agree": 3, "disagree": 0}, "on_each_pair's_order": {"agree": 3, "disagree": 0}, "mean_difference": 0.000333, "mean_absolute_difference_as_percent_of_the_mean_size": 0.4, "mean_absolute_difference_in_changes_between_members_as_percent_of_their_mean_size": 4.9}, "HSE06 against r²SCAN": {"on_each_member's_sign": {"agree": 2, "disagree": 0}, "on_each_pair's_order": {"agree": 0, "disagree": 0, "too_close_to_tell": 1}, "mean_difference": -0.0245, "mean_absolute_difference_as_percent_of_the_mean_size": 5.4, "mean_absolute_difference_in_changes_between_members_as_percent_of_their_mean_size": 15.2}}}, {"quantity": "the electrons' optical mass over that of the undoped host's rigid bands with as many, less one, in %", "methods_and_checks": ["Plane-wave PAW calculations in VASP 6.6.1 (our patched build) of ordered supercells with the undoped lattice, on r²SCAN's structures (with rVV10 in a layered host), with no spin–orbit coupling. Our own script unfolds their bands onto the host's. Between two shapes of cell, for 120 donors and acceptors in r²SCAN, the dopant's effect on the Fermi level differed by a median of 0.006 eV (2% of its depth), and for one in ten by over 0.04 eV (9%). Its effect on the mass differed by under 4% of the mass for nine in ten."], "members": [{"member": "1.39% of the N sites (6.1×10²⁰ cm⁻³)", "r²SCAN": 1.0, "TASK": 1.0, "LAK": 1.0}, {"member": "2.08% of the N sites (9.2×10²⁰ cm⁻³)", "HSE06": 1.0, "r²SCAN": 3.0, "TASK": 3.0, "LAK": 3.0}, {"member": "2.78% of the N sites (1.2×10²¹ cm⁻³)", "note": "In HSE06, r²SCAN, TASK and LAK a band edge isn't well defined.", "HSE06": 1.0, "r²SCAN": 3.0, "TASK": 4.0, "LAK": 3.0}], "agreement": {"margin": 8.0, "all methods": {"on_each_member's_sign": {"agree": 0, "disagree": 0, "too_close_to_tell": 3}, "on_each_pair's_order": {"agree": 0, "disagree": 0, "too_close_to_tell": 3}}, "TASK against r²SCAN": {"on_each_member's_sign": {"agree": 0, "disagree": 0, "too_close_to_tell": 3}, "on_each_pair's_order": {"agree": 0, "disagree": 0, "too_close_to_tell": 3}, "mean_difference": 0.333, "mean_absolute_difference_as_percent_of_the_mean_size": null, "mean_absolute_difference_in_changes_between_members_as_percent_of_their_mean_size": null}, "LAK against r²SCAN": {"on_each_member's_sign": {"agree": 0, "disagree": 0, "too_close_to_tell": 3}, "on_each_pair's_order": {"agree": 0, "disagree": 0, "too_close_to_tell": 3}, "mean_difference": 0.0, "mean_absolute_difference_as_percent_of_the_mean_size": null, "mean_absolute_difference_in_changes_between_members_as_percent_of_their_mean_size": null}, "HSE06 against r²SCAN": {"on_each_member's_sign": {"agree": 0, "disagree": 0, "too_close_to_tell": 2}, "on_each_pair's_order": {"agree": 0, "disagree": 0, "too_close_to_tell": 1}, "mean_difference": -2.0, "mean_absolute_difference_as_percent_of_the_mean_size": null, "mean_absolute_difference_in_changes_between_members_as_percent_of_their_mean_size": null}}}, {"quantity": "the rise of the vertical absorption edge with electrons, at the undoped lattice, in eV", "methods_and_checks": ["Plane-wave PAW calculations in VASP 6.6.1 (our patched build) of ordered supercells with the undoped lattice, on r²SCAN's structures (with rVV10 in a layered host), with no spin–orbit coupling. Our own script unfolds their bands onto the host's. None of these functionals has the carriers' dynamical screening, which narrows a real doped crystal's gap, and only the hybrid has part of their exchange. The rise of the absorption edge, or of the Fermi level over the valence edge, missed our check: for 10 donors in oxides and GaN, HSE06's was always above the measured one, by a median of 0.24 eV, or 82%, and the meta-GGAs' by 0.23 to 0.29 eV. It had the right order in 39 of the 41 pairs of one lab's samples that differ by over 0.05 eV."], "members": [{"member": "1.39% of the N sites (6.1×10²⁰ cm⁻³)", "r²SCAN": 1.019, "TASK": 0.973, "LAK": 0.972}, {"member": "2.08% of the N sites (9.2×10²⁰ cm⁻³)", "HSE06": 1.063, "r²SCAN": 1.174, "TASK": 1.121, "LAK": 1.119}, {"member": "2.78% of the N sites (1.2×10²¹ cm⁻³)", "note": "In HSE06, r²SCAN, TASK and LAK a band edge isn't well defined."}], "agreement": {"margin": 0.03, "all methods": {"on_each_member's_sign": {"agree": 2, "disagree": 0}, "on_each_pair's_order": {"agree": 1, "disagree": 0}}, "TASK against r²SCAN": {"on_each_member's_sign": {"agree": 2, "disagree": 0}, "on_each_pair's_order": {"agree": 1, "disagree": 0}, "mean_difference": -0.0495, "mean_absolute_difference_as_percent_of_the_mean_size": 4.5, "mean_absolute_difference_in_changes_between_members_as_percent_of_their_mean_size": 4.5}, "LAK against r²SCAN": {"on_each_member's_sign": {"agree": 2, "disagree": 0}, "on_each_pair's_order": {"agree": 1, "disagree": 0}, "mean_difference": -0.051, "mean_absolute_difference_as_percent_of_the_mean_size": 4.7, "mean_absolute_difference_in_changes_between_members_as_percent_of_their_mean_size": 5.2}}}, {"quantity": "the lattice's mean linear strain over the dopants' density, in Å³", "methods_and_checks": ["r²SCAN in VASP 6.6.1 (our patched build): the stress of an ordered supercell, relaxed at the undoped lattice, over the host's stiffness. Against measured lattices, for 17 dopants in Si, Ge, diamond, GaAs, GaSb and two oxides, the median error in the strain over the dopants' density was 0.25 Å³, or 9%, with every sign right, which passed our check. In those oxides, Nb's in SrTiO₃ was 1% too large, and Sn's in In₂O₃ 37% too small. It has no layered host."], "members": [{"member": "1.39% of the N sites (6.1×10²⁰ cm⁻³)", "r²SCAN": 9.29}, {"member": "2.08% of the N sites (9.2×10²⁰ cm⁻³)", "r²SCAN": 9.23}, {"member": "2.78% of the N sites (1.2×10²¹ cm⁻³)", "note": "In HSE06, r²SCAN, TASK and LAK a band edge isn't well defined.", "r²SCAN": 9.28}, {"member": "6.25% of the N sites (2.7×10²¹ cm⁻³)", "note": "The dopant's neighbours lie only 2.54 Å from the next dopant's, so this structure and its levels may be peculiar to this array. In HSE06, r²SCAN, TASK and LAK its carriers are neither clearly free nor clearly bound. In HSE06, r²SCAN, TASK and LAK a band edge isn't well defined.", "r²SCAN": 8.76}]}]}